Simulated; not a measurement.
{"conductor": "Mo (bcc)", "boundary": "Σ7 (321)[-111] symmetric tilt boundary", "disorientation_deg": 38.2, "guest": "Ni", "series": ["The resistance that guests add to the Σ7 (321)[-111] symmetric tilt boundary of Mo (bcc)", "The resistance that Ni adds to conductors' grain boundaries"], "method": "Landauer transmission at zero bias between two semi-infinite perfect crystals, from plane-wave PAW DFT in our DFT code, in r²SCAN, PBEsol and LAK (the meta-GGA of Lebeda, Aschebrock and Kümmel), all on one structure. The junction's potential comes from a slab of 59 atoms, with about 15 Å or more of each crystal, k-points that span 38 Å or more, a Gaussian smearing of 0.1 eV and no search for lower electronic states. Each crystal's potential comes from a bulk run of its own. The plane waves fade out smoothly around 480 eV in r²SCAN, 360 eV in PBEsol and 570 eV in LAK. The conductance per area, G, is averaged over the electrons' energies at 300 K, with the atoms at rest, and is summed over 1,609 inequivalent k-points in r²SCAN, which the program refined. With G₁ and G₂ the perfect crystals' ballistic conductances, the specific resistance is 1/G − (1/G₁ + 1/G₂)/2, a formula that takes the arriving electrons' directions to be randomised. 1 fΩ m² is 10⁻¹⁵ Ω m². Those sizes and methods are of the cell with 5.38 guests per nm². The clean boundary has the same cutoffs, in its own repeat.", "structure_found_by": "The clean boundary is flat, ordered and at 0 K. 2,444 trials on interatomic potentials, ranked by the learned potential PET-MAD, proposed its forms. r²SCAN relaxed the best in a periodic bicrystal, whose boundaries are about 13 Å apart, and this is the lowest that ended soundly, or the simplest that ties with it. It was then set between two perfect crystals at r²SCAN's lattice, which were held at the offset of that bicrystal's grains, and r²SCAN relaxed the 20 Å between them again, in a slab with about 7 Å or more of each. At 1.08 guests per nm², a learned potential proposed the guest's sites, r²SCAN relaxed 7 of them, and the lowest sound one was taken. Each denser cell starts from that site in a smaller repeat, with no new search, so it needn't be the lowest form at its coverage, and whether it would form wasn't calculated. Every cell was relaxed as a bicrystal with guests at one of its two boundaries, whose grains could part and slide, and then between perfect crystals as the clean one was. The guests are an ordered array, and not a random one. The dilute guest had no moment over 0.1 μB, so no cell has spin.", "tests": "On 15 ordered grain boundaries in 11 conductors, 25 Å of each crystal in the slab changed the resistance by at most 0.5%. Relaxing a region about 10 Å thicker around each of those boundaries changed its resistance by at most 2%. As a second code, SIESTA with TBtrans repeated 200 of our smaller ordered boundaries in PBEsol, on the same structures and by the same formula. Of those, 95 had a guest, and 183 were drawn at random. It gave no result on 2 more. Our DFT code's whole resistance differed from SIESTA's by a median 1.3%, and by at most 20%. In seven null tests, in which the guest was the host's own atom in a shaken supercell, the resistance came within 1.5% of the clean boundary's, and our margin for a real change is twice that. Without the refined run, what the guests add in the main method moved by a median 0.2% of the clean boundary's resistance, and by at most 3%, in 51 cells of 19 cases. A null test at copper's coherent twin was then 3.6% off, so without that run the margin is 7% at a boundary that reflects under a tenth.", "lab_check": "We found no usable measurement of what a known amount of an impurity adds to a boundary's resistance. On elemental metals' clean boundaries this method missed its lab check, as in earlier studies, since real polycrystals resisted up to several times as much.", "the_dilute_site": {"about": "In r²SCAN, PBEsol and RPBE, on r²SCAN's structures, scaled to each method's lattice, at a fixed length and at 0 K. A negative energy favours the boundary over the guest's lowest site in the bulk. In 20 tests, twice the area moved such an energy by about 0.04 eV on average (3 to 6% of the mean size), and by 0.2 eV at most. The lab check above isn't of these energies.", "sort": "in place of Mo", "distance_from_the_boundary's_plane_A": 0.58, "segregation_energy_eV": {"r²SCAN": -1.35, "PBEsol": -1.29, "RPBE": -1.17}}, "by_coverage": [{"guests_per_nm2": 1.08, "guests'_spacing_along_their_rows_and_between_those_A": [9.3, 9.9], "doubts": ["Some of these results are doubtful; see the notes after them."], "results": {"r²SCAN": {"specific_resistance_fOhm_m2": 0.85, "conductance_per_fOhm_m2": 0.5921, "perfect_crystal's_ballistic_conductance_per_fOhm_m2": 1.19, "percent_of_channels_reflected": 50.3, "program's_estimate_of_the_k_sum's_error_in_the_conductance_percent": 0.8}, "PBEsol": {"specific_resistance_fOhm_m2": 0.816, "conductance_per_fOhm_m2": 0.6146, "perfect_crystal's_ballistic_conductance_per_fOhm_m2": 1.23, "percent_of_channels_reflected": 50.1, "program's_estimate_of_the_k_sum's_error_in_the_conductance_percent": 0.7}, "LAK": {"specific_resistance_fOhm_m2": 0.893, "conductance_per_fOhm_m2": 0.5665, "perfect_crystal's_ballistic_conductance_per_fOhm_m2": 1.15, "percent_of_channels_reflected": 50.6, "program's_estimate_of_the_k_sum's_error_in_the_conductance_percent": 0.8}}, "clean_boundary's_specific_resistance_fOhm_m2": {"r²SCAN": 0.767, "PBEsol": 0.739, "LAK": 0.802}, "added_resistance_fOhm_m2": {"r²SCAN": 0.084, "PBEsol": 0.077, "LAK": 0.092}, "added_as_percent_of_the_clean": {"r²SCAN": 11, "PBEsol": 10, "LAK": 11}, "agreement": "All 3 methods with a value have it raise the resistance, by 10% to 11%.", "in_r²SCAN": {"guest's_neighbours_within_1.25_times_its_shortest_bonds_A": {"Mo": [2.46, 2.47, 2.6, 2.67, 2.7, 2.72, 2.73, 2.89, 2.91, 2.96, 3.0, 3.0]}, "widening_over_the_clean_boundary_A": -0.09, "grains'_slide_from_the_start_A": 0.23, "largest_change_in_a_distance_under_3.5_A_from_the_start_A": 0.24, "guest's_Bader_charge_e": -0.66}, "notes_on_the_results": {"doubts": ["In r²SCAN and PBEsol and LAK this cell or the clean one lacks the second, refined self-consistent run, so their difference is less sure.", "In the transmission's longer slab r²SCAN leaves a force of 0.12 eV/Å on a relaxed atom."]}}, {"guests_per_nm2": 2.69, "guests'_spacing_along_their_rows_and_between_those_A": [5.5, 6.8], "doubts": ["Some of these results are doubtful; see the notes after them."], "results": {"r²SCAN": {"specific_resistance_fOhm_m2": 0.942, "conductance_per_fOhm_m2": 0.5611, "perfect_crystal's_ballistic_conductance_per_fOhm_m2": 1.19, "percent_of_channels_reflected": 52.8, "program's_estimate_of_the_k_sum's_error_in_the_conductance_percent": 0.7}, "PBEsol": {"specific_resistance_fOhm_m2": 0.904, "conductance_per_fOhm_m2": 0.5825, "perfect_crystal's_ballistic_conductance_per_fOhm_m2": 1.23, "percent_of_channels_reflected": 52.7, "program's_estimate_of_the_k_sum's_error_in_the_conductance_percent": 0.7}, "LAK": {"specific_resistance_fOhm_m2": 0.985, "conductance_per_fOhm_m2": 0.5382, "perfect_crystal's_ballistic_conductance_per_fOhm_m2": 1.15, "percent_of_channels_reflected": 53.0, "program's_estimate_of_the_k_sum's_error_in_the_conductance_percent": 0.7}}, "clean_boundary's_specific_resistance_fOhm_m2": {"r²SCAN": 0.767, "PBEsol": 0.739, "LAK": 0.802}, "added_resistance_fOhm_m2": {"r²SCAN": 0.175, "PBEsol": 0.166, "LAK": 0.183}, "added_as_percent_of_the_clean": {"r²SCAN": 23, "PBEsol": 22, "LAK": 23}, "agreement": "All 3 methods with a value have it raise the resistance, by 22% to 23%.", "in_r²SCAN": {"guest's_neighbours_within_1.25_times_its_shortest_bonds_A": {"Mo": [2.43, 2.47, 2.57, 2.63, 2.67, 2.72, 2.74, 2.78, 2.86, 2.95, 3.0]}, "widening_over_the_clean_boundary_A": -0.21, "grains'_slide_from_the_start_A": 0.34, "largest_change_in_a_distance_under_3.5_A_from_the_start_A": 0.55, "guest's_Bader_charge_e": -0.67}, "notes_on_the_results": {"doubts": ["In r²SCAN and PBEsol and LAK this cell or the clean one lacks the second, refined self-consistent run, so their difference is less sure.", "In the transmission's longer slab r²SCAN leaves a force of 0.12 eV/Å on a relaxed atom."]}}, {"guests_per_nm2": 5.38, "guests'_spacing_along_their_rows_and_between_those_A": [2.7, 6.8], "doubts": ["Some of these results are doubtful; see the notes after them."], "results": {"r²SCAN": {"specific_resistance_fOhm_m2": 1.01, "conductance_per_fOhm_m2": 0.5407, "perfect_crystal's_ballistic_conductance_per_fOhm_m2": 1.19, "percent_of_channels_reflected": 54.6, "program's_estimate_of_the_k_sum's_error_in_the_conductance_percent": 0.7}, "PBEsol": {"specific_resistance_fOhm_m2": 0.962, "conductance_per_fOhm_m2": 0.5638, "perfect_crystal's_ballistic_conductance_per_fOhm_m2": 1.23, "percent_of_channels_reflected": 54.3, "program's_estimate_of_the_k_sum's_error_in_the_conductance_percent": 0.7}, "LAK": {"specific_resistance_fOhm_m2": 1.07, "conductance_per_fOhm_m2": 0.5162, "perfect_crystal's_ballistic_conductance_per_fOhm_m2": 1.15, "percent_of_channels_reflected": 55.0, "program's_estimate_of_the_k_sum's_error_in_the_conductance_percent": 0.7}}, "clean_boundary's_specific_resistance_fOhm_m2": {"r²SCAN": 0.767, "PBEsol": 0.739, "LAK": 0.802}, "added_resistance_fOhm_m2": {"r²SCAN": 0.244, "PBEsol": 0.224, "LAK": 0.264}, "added_as_percent_of_the_clean": {"r²SCAN": 32, "PBEsol": 30, "LAK": 33}, "agreement": "All 3 methods with a value have it raise the resistance, by 30% to 33%.", "in_r²SCAN": {"guest's_neighbours_within_1.25_times_its_shortest_bonds_A": {"Mo": [2.38, 2.42, 2.51, 2.59, 2.61, 2.72, 2.85, 2.86], "Ni": [2.73, 2.73]}, "widening_over_the_clean_boundary_A": -0.35, "grains'_slide_from_the_start_A": 0.38, "largest_change_in_a_distance_under_3.5_A_from_the_start_A": 0.22, "guest's_Bader_charge_e": -0.62}, "notes_on_the_results": {"doubts": ["From its start at the searched site the grains slid by 0.4 Å, and neighbours' distances changed by up to 0.2 Å. So the boundary has changed its form, and the added resistance includes that.", "In r²SCAN and PBEsol and LAK this cell or the clean one lacks the second, refined self-consistent run, so their difference is less sure.", "In the transmission's longer slab r²SCAN leaves a force of 0.10 eV/Å on a relaxed atom."]}}], "the_boundary": {"about": "In r²SCAN, for the clean boundary in the periodic bicrystal. A bond joins atoms within 3.8 Å. An atom is disturbed if its neighbours lie, as a root mean square, over a tenth of the shortest bond from their places in either grain.", "lattice_constants_A": [3.151, 3.151, 3.151], "energy_J_m2": 1.988, "excess_volume_A3_per_A2": 0.24, "repeat's_area_A2": 18.6, "the_boundary's_plane_is": "no mirror or glide plane", "disturbed_atoms_per_nm2": 32.3, "net_bonds_missing_per_nm2": 10.8, "shortest_distances_A": {"bicrystal": {"Mo–Mo": 2.5}, "bulk": {"Mo–Mo": 2.73}}}, "structure_at_5.38_guests_per_nm2": {"guest's_place_among_the_atoms_between_counted_from_0": 12, "repeat_in_the_plane_A": [[2.7287, 0.0, 0.0], [-0.9096, 6.8065, 0.0]], "lower_crystal": {"fills_the_heights_below_A": 3.258, "vectors_A": [[2.7287, 0.0, 0.0], [-0.9096, 6.8065, 0.0], [-0.9096, 2.4309, 0.8421]], "atoms_A": [["Mo", -0.008, 4.509, 6.205]]}, "atoms_between_A": [["Mo", 1.815, 4.015, 3.681], ["Mo", 0.896, 6.445, 4.515], ["Mo", 0.897, 2.066, 5.36], ["Mo", -0.012, 4.497, 6.201], ["Mo", -0.01, 0.123, 7.046], ["Mo", 1.803, 2.557, 7.896], ["Mo", 0.896, 4.977, 8.72], ["Mo", 0.904, 0.614, 9.55], ["Mo", -0.033, 3.058, 10.46], ["Mo", 1.791, 5.417, 11.2], ["Mo", 1.827, 1.125, 12.024], ["Mo", 1.099, 3.49, 13.313], ["Ni", 0.142, 5.917, 13.309], ["Mo", 2.146, 1.074, 14.592], ["Mo", 1.958, 5.362, 15.434], ["Mo", 0.188, 2.988, 16.164], ["Mo", 1.114, 0.552, 17.077], ["Mo", 1.096, 4.916, 17.91], ["Mo", 2.008, 2.491, 18.729], ["Mo", 0.189, 0.06, 19.588], ["Mo", 0.196, 4.433, 20.425], ["Mo", 1.103, 2.01, 21.27], ["Mo", 1.111, 6.382, 22.103]], "upper_crystal": {"fills_the_heights_above_A": 22.528, "vectors_A": [[-2.7287, 0.0, 0.0], [0.9096, -6.8065, 0.0], [0.9096, -2.4309, 0.8421]], "atoms_A": [["Mo", 2.019, 2.499, 18.738]]}}, "run_times": ["r²SCAN relaxation between two leads, in our DFT code, 2 runs (39 atoms): 66 to 96 s each on 16 vCPUs (AMD EPYC, Intel Xeon).", "r²SCAN relaxation of a bicrystal and its third vector, in our DFT code, 2 runs (150 atoms): 240 to 354 s each on 32 vCPUs (AMD EPYC, AMD EPYC 9755).", "r²SCAN relaxation between two leads, in our DFT code (195 atoms): 742 s on 32 vCPUs (Intel Xeon).", "r²SCAN transmission in our DFT code, 2 runs (118 to 295 atoms): 130 to 543 s each on one H100.", "PBEsol transmission in our DFT code, 2 runs (118 to 295 atoms): 111 to 501 s each on one H100.", "LAK transmission in our DFT code, 2 runs (118 to 295 atoms): 162 to 790 s each on one H100.", "r²SCAN transmission in our DFT code, 2 runs (59 atoms): 1,001 to 1,010 s each on 16 vCPUs (AMD EPYC).", "PBEsol transmission in our DFT code, 2 runs (59 atoms): 1,441 to 1,790 s each on 16 vCPUs (Intel Xeon, Intel Xeon 6975P-C).", "LAK transmission in our DFT code, 2 runs (59 atoms): 1,497 to 2,984 s each on 16 vCPUs (AMD EPYC, AMD EPYC 9755).", "r²SCAN relaxation of a bicrystal and its third vector, in our DFT code, 4 runs (30 to 60 atoms): 70 to 729 s each on 16 vCPUs (AMD EPYC, Intel Xeon, Intel Xeon Platinum 8488C).", "r²SCAN relaxation between two leads, in our DFT code (78 atoms): 15 s on one H100."]}